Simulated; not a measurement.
{"formula": "MoS2", "space_group": "P6_3/mmc", "property": "point defect", "of": {"defect": "I on S's site"}, "method": {"name": "HSE06 supercell at one k-point, with the atoms relaxed from where r²SCAN+rVV10 left them after a search in PBEsol, and corrected for its size, with r²SCAN+rVV10's changes of energy in a larger supercell of 114 atoms", "program": "VASP 6.6.1, with our DFT code for the band gap and the permittivities, and pydefect 0.10.1 for the correction", "known_error": "This sort of defect wasn't checked systematically, but donors' levels deeper than 0.1 eV were 0.3 eV from measured ones on average, and anion vacancies' 0.5 eV; those tests had no larger supercell and no relaxation in the hybrid. This method failed a later check on impurities of many sorts, though it would have passed without the cases in Ge. It missed 11 of 52 measured levels, and we allowed at most a fifth. With each missed one put at a band edge, it was off by 17% of the gap on average, and a guess of mid-gap by 24%. That leaves out 54 more, which it hadn't settled or hadn't been run for. Of the 33 in hosts other than Ge it missed 2, and was off by 9%, against that guess's 24%."}, "notes": ["Charges from +1 to −3 were calculated, in a supercell of 54 atoms whose images lie 9.5 Å apart. There, at one mean-value k-point, away from Γ, VASP relaxed 15 defect structures with PBEsol, and then, with r²SCAN+rVV10, the best at each charge that the defect held. A relaxation stops, often at its first step in the second functional, once it is predicted to gain under 4 meV more in the first or 8 meV in the second, and that gain is counted. One that runs out of steps may have up to 50 meV left. The size correction (after Kumagai and Oba) uses a static permittivity of 5.8 to 14.8 by axis.", "Each charge's spin was chosen at a k-point that splits degenerate levels, and in PBEsol unless another came close there, so a higher one may be the true one. Only the nearest neighbours are listed, so longer bonds may be left out."], "caution": "Some of these results are doubtful; see the notes after them.", "values": {"host_band_gap_eV": 1.45, "stable_charges": [1, 0, -1], "transition_levels": [{"charges": "+1/0", "above_valence_band_eV": 0.99, "below_conduction_band_eV": 0.46}, {"charges": "0/-1", "above_valence_band_eV": 1.44, "below_conduction_band_eV": 0.01}], "capture_of_a_carrier": {"charge_before": 0, "captures": "hole", "zero_phonon_line_eV": 0.99, "relaxation_energy_eV": 0.1, "mean_phonon_energy_meV": 32, "huang_rhys_factor": 3.3, "classical_barrier_to_nonradiative_capture_eV": 1.89, "emission_peak_if_radiative_eV": 0.89, "emission_width_at_300_K_eV": 0.18}}, "structure": {"cell": {"a": 3.173, "c": 12.435}, "sites": [["Mo", "2c", "1/3", "2/3", 0.25], ["S", "4f", "1/3", "2/3", 0.6249]], "relaxed_in": "r²SCAN+rVV10", "starting_structure": "a measured one from the Crystallography Open Database"}, "ground_state": {"method": "r²SCAN+rVV10", "program": "our DFT code", "energy_above_hull_meV_per_atom": 0, "magnetic_order": "none"}, "notes_on_the_results": {"notes": ["VASP then relaxed the perfect cell and five of the defect's structures in HSE06, on the same lattice but without dispersion forces. The perfect cell's atoms moved by up to 0.02 Å, which gained 0.19 eV, and the defect's structures were given the same moves beforehand. The valence-band top is the perfect cell's highest level, moved by r²SCAN's step from its k-point to the true top. The gap of 1.45 eV is HSE06's by our DFT code on r²SCAN's structure, less the 0.02 eV by which relaxing narrowed it at the cell's k-point.", "With r²SCAN+rVV10, VASP also relaxed the states that are stable or nearly so in a larger supercell, of 114 atoms whose images lie 13.8 Å apart, and corrected them likewise. That changed their energies by −0.01 eV at +1, −0.03 eV at 0 and −0.04 eV at −1. HSE06 wasn't run in that cell, and its energies at those charges are given the same changes.", "As the Fermi level rises through the gap, the defect's charge goes from +1 to 0, then −1. (+1/0) lies 0.99 eV above the valence-band top and 0.46 eV below the conduction-band bottom. (0/−1) lies 1.44 eV above the valence-band top and 0.01 eV below the conduction-band bottom.", "Counting from the valence-band top, the study from r²SCAN+rVV10's energies, in HSE06's gap of 1.47 eV on r²SCAN's structure, has (+1/0) at 1.04 eV; (0/−1) at 1.35 eV.", "At a charge of +1, it has 3 Mo at 2.70 Å and 6 S at 3.24 Å, where S had 3 Mo at 2.39 Å and 6 S at 3.17 Å, and lies 0.4 Å off the site. At a charge of 0, with one unpaired electron and 71% of the atoms' spin on two Mo, it has 3 Mo at 2.71 to 2.80 Å and 7 S at 3.23 to 3.31 Å, where S had 3 Mo at 2.39 Å and 6 S at 3.17 Å, and lies 0.4 Å off the site. At a charge of −1, with two unpaired electrons and 77% of the atoms' spin on three Mo, it has 3 Mo at 2.82 to 2.85 Å and 9 S at 3.24 to 3.31 Å, where S had 3 Mo at 2.39 Å and 6 S at 3.17 Å, and lies 0.4 Å off the site.", "In HSE06 some of the charge is in a band at a charge of −3, so that state is left out.", "The defect's own relaxation in HSE06 gained 0.00 eV at +1, 0.02 eV at 0 and 0.02 eV at −1.", "At a charge of 0 the defect can capture a hole from the valence-band top, which frees 0.99 eV. The atoms then move, by 1.2 amu^½ Å in mass-weighted distance, and give 0.10 eV to phonons, so the emission peaks at 0.89 eV. By the forces that set off that motion, the phonons' mean energy is 32 meV, and so the Huang–Rhys factor is 3.3. That makes the band 0.14 eV wide at half its height in the cold, and 0.18 eV at 300 K. The two states' parabolas cross 1.9 eV up, which is the classical barrier to capture without light. Any error in HSE06's gap passes into these energies. Stiff modes rule the phonons' mean energy, so the Huang–Rhys factor is a lower bound. In our one test, HSE06 put the emission of C in GaN 0.6 eV too low.", "The level (0/−1) lies so near the conduction-band bottom that the charge −1 may not be stable.", "The functionals r²SCAN+rVV10, HSE06 and DD-RSH-CAM agree that this defect can turn positive (a donor level) or negative (an acceptor level), and that it is stable at a charge of +1, 0 and −1. A level counts here however deep it is, and needn't dope the crystal. Of the levels that can be compared, (0/−1) differs most: r²SCAN+rVV10, HSE06 and DD-RSH-CAM put it 92%, 99% and 95% of the way up their gaps, and differ by 7% of the gap. These results aren't independent: each hybrid starts from r²SCAN+rVV10's structures and spins and tries no other charge, and r²SCAN+rVV10 takes HSE06's band edges.", "The remaining notes are on the crystal's structure and ground state.", "At its size, the gap in r²SCAN+rVV10 is typically 20 to 40% too narrow, by our tests, and can be under half the real one."]}, "run_times": {"this_property": ["Our DFT code, r²SCAN single point, 2 runs (6 atoms): 4 s (98 k-points) and 9 s (432 k-points) on 4 vCPUs (Intel Xeon).", "Our DFT code, r²SCAN single point with band energies, 4 runs (6 atoms): from 7 s (98 k-points, bands at 8 k-points) to 11 s (98 k-points, bands at 79 k-points) on 4 vCPUs (Intel Xeon), summing to 34 s.", "Our DFT code, HSE06 single point with band energies (6 atoms, 243 k-points, bands at 4 k-points): 47 s on 16 vCPUs (Intel Xeon).", "Our DFT code, r²SCAN DFPT Γ-point phonons, permittivity and Born charges with their ground state (6 atoms, 243 k-points, further k-points of its own for the field's response): 12 s on 16 vCPUs (Intel Xeon).", "pydefect, finite-size charge corrections, 29 runs: 2 to 4 s each on 4 vCPUs (AMD EPYC), summing to 81 s.", "Its runs, timed or not, include those on the perfect crystal, and the semilocal search for the defect's structures."]}}